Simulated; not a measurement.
{"formula": "Cm2SnS5", "space_group": "Pbam", "property": "band gap", "method": {"name": "HSE06, without phonons or spin–orbit coupling, but for the values that name the coupling", "program": "dft", "known_error": "We have no test on such magnets, and in our tests on four magnetic dioxides of actinides HSE06 missed the measured gap by 0.3 eV on average."}, "notes": ["HSE06's band edges were sought on its k-mesh, at points where the ground state's bands lie at or near their edges, and where its own levels pointed to a narrower gap. So a place that symmetry doesn't fix is usually taken from those bands, and is only rough.", "That is with the moments along c, and is only an estimate, since a magnet's band edges may be other states in the two methods.", "Coordinates of k are in the reciprocal axes of the conventional cell.", "The remaining notes are on the crystal's structure and ground state.", "Nearly all the compounds of Cm from which the hull is built are copies of like elements' compounds, so a missing competing phase is likelier than usual.", "r²SCAN can choose the wrong magnetic order, or give one to a crystal that really has none."], "values": {"band_gap_eV": 0.79, "gap_type": "indirect", "valence_top_at": "near k = (0, 0, 0.11)", "conduction_bottom_at": "Γ", "least_direct_gap_eV": 0.85, "least_direct_gap_at": "Γ", "band_gap_with_spin_orbit_eV": 0.79}, "structure": {"cell": {"a": 7.839, "b": 11.404, "c": 3.869}, "sites": [["Cm", "4g", 0.0365, 0.3271, 0], ["Sn", "2b", 0, 0, 0.5], ["S", "2d", 0, 0.5, 0.5], ["S", "4g", 0.1723, 0.0904, 0], ["S", "4h", 0.1698, 0.8055, 0.5]], "relaxed_in": "r²SCAN", "starting_structure": "a guess, made by putting other elements into another crystal's structure, with its cell estimated from like compounds, by learned potentials and a fit to DFT's volumes"}, "ground_state": {"method": "r²SCAN", "program": "dft", "energy_above_hull_meV_per_atom": 0, "band_gap_eV": 0.36, "band_gap_with_spin_orbit_eV": 0.36, "magnetic_order": "antiferromagnetic"}, "notes_on_the_results": {"notes": ["At their nearest, the two edges' k-points lie 0.19 Å⁻¹ apart.", "Spin–orbit coupling doesn't change the gap in r²SCAN on this structure, and so is taken not to change HSE06's.", "The coupling changes the ground state's gap by at most a third, and on average narrows its direct gaps by under a third of the least one, so the bands are taken not to be inverted by it."]}, "run_times": {"this_property": ["HSE06 single point with band energies, 2 runs (16 atoms, 30 k-points, bands at 5 k-points, spin-polarised): 6.5 min each on 16 vCPUs (Intel Xeon).", "PBEsol+U single point, 2 runs (16 atoms, 8 k-points, spin-polarised): 22 to 34 s each on 4 vCPUs (Intel Xeon).", "PBEsol+U search for the lowest filling of the orbitals (16 atoms, 8 k-points, spin-polarised, light settings): 26 s on 4 vCPUs (Intel Xeon).", "Together these used 3.6 vCPU-hours."]}}